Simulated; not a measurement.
{"formula": "Ag2W2O7", "space_group": "P-1", "property": "Seebeck coefficient against doping and temperature", "of": {"carriers": "holes"}, "method": {"name": "Boltzmann equation at a constant relaxation time, on HSE06's bands with spin–orbit coupling, as our own script fitted them to its levels and r²SCAN's", "program": "The DFT code and BoltzTraP2 26.3.1", "known_error": "In our only tests with gaps over 1 eV in r²SCAN, on three oxides and TiCoSb, whose gaps reach 2.2 eV, it fell short of all 14 measured coefficients, typically by a third."}, "notes": ["BoltzTraP2 interpolated the bands from 603 k-points that symmetry leaves distinct, and misses further points near the edges by about 1 meV.", "Each mass is that of one parabolic band with as many holes and the same conductivity or Seebeck coefficient.", "The values without an axis are for grains of all orientations side by side. In so low a symmetry the axes are the conductivity's principal ones, which are found anew at each doping and temperature.", "While one sign of carrier conducts, the coefficient depends on how the relaxation time changes with energy, and not on its length. The second set of values has scattering in proportion to the density of states, which in doped crystals missed measurements by more, nearly always falling short, and sometimes had the wrong sign.", "The highest power factor is sought among the dopings of 10¹⁷ to 10²¹ per cm³ that give the coefficient the carriers' own sign, and leave the Fermi level within 0.5 eV of the gap.", "Doping only moves the Fermi level in the static crystal's bands, which is crude at 10²¹ per cm³. Phonon drag and polarons are left out, and whether the crystal can be so doped or so heated isn't calculated.", "The remaining notes are on the crystal's structure and ground state.", "r²SCAN puts Cu's and Ag's filled d levels too high, so such a compound's gap is typically 0.8 to 1.5 eV too narrow, and can close."], "caution": "The crystal's structure or ground state is in some doubt; see the notes after the results.", "structure": {"cell": {"a": 6.014, "b": 7.084, "c": 7.605, "alpha": 72.55, "beta": 85.53, "gamma": 76.52}, "sites": [["Ag", "2i", 0.2212, 0.2132, 0.2452], ["Ag", "2i", 0.2237, 0.835, 0.539], ["W", "2i", 0.2321, 0.2465, 0.7239], ["W", "2i", 0.2254, 0.7906, 0.046], ["O", "2i", 0.0733, 0.7865, 0.2954], ["O", "2i", 0.1075, 0.1426, 1.0018], ["O", "2i", 0.1654, 0.5052, 0.6983], ["O", "2i", 0.2771, 0.5361, 0.0686], ["O", "2i", 0.2987, 0.9016, 0.8046], ["O", "2i", 0.3424, 0.2271, 0.5051], ["O", "2i", 0.482, 0.816, 0.1536]], "relaxed_in": "r²SCAN", "starting_structure": "a measured one from the Crystallography Open Database"}, "values": {"net_doping_per_cm3": [1e+18, 1e+19, 1e+20, 1e+21], "seebeck_coefficient_microvolt_per_K": {"300 K": [661, 463, 268, 90], "600 K": [726, 528, 330, 133], "900 K": [761, 563, 365, 167]}, "seebeck_coefficient_with_scattering_by_density_of_states_microvolt_per_K": {"300 K": [609, 412, 219, 53], "600 K": [686, 487, 290, 98], "900 K": [728, 530, 332, 136]}, "seebeck_coefficient_by_axis_microvolt_per_K": {"best conducting": {"300 K": [660, 462, 266, 89], "600 K": [723, 525, 327, 130], "900 K": [756, 558, 359, 161]}, "second": {"300 K": [667, 469, 275, 93], "600 K": [730, 532, 334, 135], "900 K": [766, 567, 369, 171]}, "third": {"300 K": [650, 452, 256, 86], "600 K": [732, 534, 337, 152], "900 K": [787, 588, 391, 201]}}, "conductivity_over_relaxation_time_1e18_per_ohm_m_s": {"300 K": [0.011, 0.11, 1.1, 9.2], "600 K": [0.0081, 0.081, 0.79, 6.6], "900 K": [0.0058, 0.058, 0.57, 4.9]}, "conductivity_over_relaxation_time_by_axis_1e18_per_ohm_m_s": {"best conducting": {"300 K": [0.022, 0.22, 2.2, 18], "600 K": [0.016, 0.16, 1.5, 13], "900 K": [0.011, 0.11, 1.1, 9.3]}, "second": {"300 K": [0.0087, 0.087, 0.86, 7.5], "600 K": [0.0065, 0.065, 0.64, 5.4], "900 K": [0.0048, 0.048, 0.47, 4.1]}, "third": {"300 K": [0.003, 0.03, 0.29, 2.1], "600 K": [0.002, 0.02, 0.2, 1.7], "900 K": [0.0016, 0.016, 0.16, 1.4]}}, "fermi_level_below_the_valence_band_top_eV": {"300 K": [-0.14, -0.08, -0.02, 0.08], "600 K": [-0.34, -0.22, -0.09, 0.05], "900 K": [-0.55, -0.38, -0.2, 0.0]}, "conductivity_mass_in_electron_masses": {"300 K": [2.5, 2.5, 2.5, 3.1], "600 K": [3.5, 3.5, 3.6, 4.3], "900 K": [4.9, 4.9, 4.9, 5.7]}, "seebeck_mass_in_electron_masses": {"300 K": [3.7, 3.7, 3.6, 3.2], "600 K": [3.0, 3.0, 3.0, 2.6], "900 K": [2.7, 2.7, 2.6, 2.4]}, "highest_power_factor_over_relaxation_time_1e10_W_per_m_K2_s": {"300 K": 10, "600 K": 14, "900 K": 14}, "doping_at_that_power_factor_per_cm3": {"300 K": 4e+20, "600 K": 5e+20, "900 K": 7e+20}, "seebeck_coefficient_at_that_power_factor_microvolt_per_K": {"300 K": 166, "600 K": 188, "900 K": 193}, "gap_of_these_bands_eV": 2.83}, "ground_state": {"method": "r²SCAN", "program": "dft", "energy_above_hull_meV_per_atom": 0, "magnetic_order": "none"}, "notes_on_the_results": {"notes": ["The bands are r²SCAN's, corrected by a fit to HSE06's own levels at 37 k-points. Near the edges the fit misses a point that is left out of it by about 2 meV, on average.", "The bands have a gap of 2.83 eV, against a gap of 1.78 eV in r²SCAN with spin–orbit coupling.", "Within 0.3 eV of their top, the valence bands have maxima at the zone-boundary point k = (0.5, 0, 0) (one valley) and at the zone-boundary point k = (0.5, 0, 0) (one valley, 0.21 eV lower). Here k is in the reciprocal axes of the conventional cell. Valleys with a barrier of under 15 meV between them count as one.", "The remaining notes are on the crystal's structure and ground state.", "The crystal's relaxation moved far from the starting structure."]}, "run_times": {"this_property": ["r²SCAN+SOC single point with band energies, 12 runs (22 atoms, 36 k-points): from 19 s (bands at 8 k-points) to 66 s (bands at 61 k-points) on 16 vCPUs (AMD EPYC), summing to 10 min.", "Gaussian-process model of a hybrid's correction to the bands, 3 runs: 2 to 3 s each on 4 vCPUs (AMD EPYC), summing to 8 s.", "HSE06+SOC single point with band energies, 4 runs (22 atoms, 12 k-points, light settings): from 64 s (bands at 6 k-points) to 84 s (bands at 9 k-points) on 32 vCPUs (AMD EPYC), summing to 4.8 min.", "BoltzTraP2, band interpolation and Boltzmann transport (22 atoms, 10 bands, 603 irreducible k-points): 8 s on 4 vCPUs (AMD EPYC).", "BoltzTraP2, band interpolation and search for valleys (22 atoms, 10 bands, 603 irreducible k-points): 5 s on 4 vCPUs (AMD EPYC).", "Together these used 5.3 vCPU-hours."]}}